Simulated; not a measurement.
{"formula": "FrCuCl3", "space_group": "C2/c", "property": "refractive index and optical absorption", "method": {"name": "r²SCAN+rVV10 by independent particles, moved to HSE06's gap, without excitons, local fields, phonons or spin–orbit coupling", "program": "dft", "known_error": "We have no test on magnets, and in our tests on 54 other crystals with direct gaps over 1.2 eV, it missed the refractive index measured below the gap by 3% on average."}, "notes": ["The onsets share the error of HSE06's gap. In our tests on 44 magnetic insulators of 3d metals, HSE06 missed the measured gap, mostly an edge of absorption, by 0.7 eV on average, and was usually too wide.", "The remaining notes are on the crystal's structure and ground state.", "Nearly all the compounds of Fr from which the hull is built are copies of like elements' compounds, so a missing competing phase is likelier than usual.", "Without a U, the gap in r²SCAN+rVV10 of a compound with moments on an open d shell can be several times too narrow.", "r²SCAN+rVV10 can choose the wrong magnetic order, or give one to a crystal that really has none."], "caution": "Some of these results are doubtful; see the notes after them.", "structure": {"cell": {"a": 7.29, "b": 12.346, "c": 6.074, "beta": 94.83}, "sites": [["Fr", "4e", 0, 0.3367, 0.25], ["Cu", "4a", 0, 0, 0], ["Cl", "4e", 0, 0.855, 0.25], ["Cl", "8f", 0.2352, 0.0818, 0.2153]], "relaxed_in": "r²SCAN+rVV10", "starting_structure": "a guess, made by putting other elements into another crystal's structure, with its cell estimated from like compounds, by learned potentials and a fit to DFT's volumes"}, "values": {"refractive_index_at_long_wavelengths": 1.83, "electronic_permittivity": 3.34, "refractive_index_at_589_nm": 1.89, "refractive_index_at_589_nm_by_polarisation": {"at 35° from a": 1.81, "along b": 1.9, "at 39° from c": 1.97}, "birefringence_at_long_wavelengths": 0.118, "birefringence_at_589_nm": 0.154, "abbe_number": null, "onset_of_direct_absorption_at_1_per_μm_eV": 2.73, "onset_above_band_gap_eV": 0.01, "onset_of_direct_absorption_at_10_per_μm_eV": 2.94, "direct_absorption_at_589_nm_per_μm": 0, "efficiency_of_an_ideal_solar_cell_0.5_μm_thick_by_direct_absorption_percent": 7.5}, "ground_state": {"method": "r²SCAN+rVV10", "program": "dft", "energy_above_hull_meV_per_atom": 0, "magnetic_order": "antiferromagnetic"}, "notes_on_the_results": {"notes": ["Every transition is moved up by 1.80 eV, which makes the least direct gap 2.73 eV, as in HSE06. That is also its band gap.", "The transition across r²SCAN+rVV10's least direct gap is forbidden or nearly so: its Kane energy 2|p|²/m is under 0.01 eV. The first transition at that point whose mean Kane energy is 1 eV or more lies 2.47 eV higher.", "Some polarisation reaches 1 per μm at 2.73 eV, and at 2.93 eV all of them do, a spread of 0.20 eV. The first polarisation lies nearly perpendicular to the bc plane and the last along b, 90° apart.", "Up to 10 eV, the mean ε₂, smoothed by 0.1 eV, has 6 peaks, of which the lowest in energy and the most prominent are 0.76 at 3.3 eV, 1.4 at 3.9 eV, 1.6 at 5.5 eV and 1.2 at 6.1 eV.", "The mean index rises by 0.0823 from 656 to 486 nm, for an Abbe number of 10.9, which doesn't count, since the crystal absorbs at or near those wavelengths.", "Sunlight (AM1.5G) offers 3.7 mA/cm² above the band gap of 2.73 eV, of which a film 500 nm thick on a mirror, with no reflection at its front, absorbs 3.4. With only the radiative loss of a perfect absorber with that gap, a film's efficiency would be 7.5%. That is as uncertain as the absorption near the edge.", "The shift exceeds the gap that it corrects, so the strength of the absorption near the edge is uncertain. Where that absorption is strong, the index is uncertain too, even at long wavelengths. In a magnet one shift for all transitions is crude, and those within an ion's own shell, which colour many such crystals, are missing."]}, "run_times": {"this_property": ["HSE06 single point with band energies (20 atoms, 8 k-points, bands at 2 k-points, spin-polarised): 46 s on 32 vCPUs (Intel Xeon).", "r²SCAN+rVV10 single point with independent-particle optics, 2 runs (20 atoms, 72 k-points, spin-polarised): 58 s (1 k-point for the optics, 31 empty bands) and 39 min (98 empty bands, k·p interpolation between the k-points) on 16 vCPUs (Intel Xeon).", "Together these used 11 vCPU-hours."]}}